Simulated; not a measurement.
{"formula": "Ba6PdS5", "space_group": "C2/m", "property": "lattice thermal conductivity", "of": {"temperature_K": 300}, "method": {"name": "the phonons' Boltzmann equation with three-phonon, four-phonon and isotope scattering, and wave-like tunnelling between branches, on forces from r²SCAN+rVV10", "program": "The DFT code, phono3py 4.13 and FourPhonon 1.3, with our own scripts for the force constants", "known_error": "In our test of r²SCAN near 300 K on 44 crystals that are bonded in three dimensions, it lay typically 13% above single crystals' measured values and 50% above polycrystals', and one in ten was off by a factor of 2."}, "notes": ["The crystal is taken as perfectly ordered, and any mixing of its elements on one kind of site, as in a solid solution, would usually lower the conductivity, and greatly if their masses differ widely.", "The conductivity is a mean over directions, for the perfect lattice as it is at 0 K, whether or not that survives to this temperature.", "The force constants were fitted to the forces in 118 randomly displaced supercells, with Born charges found by perturbation theory with r²SCAN.", "The strongest bonds set the cubic forces' share, which says little of a loosely held atom.", "The carriers' medians are weighted by the heat that each mode carries, and that of the free path needn't be the product of the other two. These medians follow whichever modes still carry the heat, so more scattering can raise them.", "Branches are counted from the lowest at each wavevector.", "The phonons' mesh has 810 wavevectors, and a listed mode's share of the heat is that of all its equivalent wavevectors together. The modes nearest Γ also stand for the longer waves that the mesh misses, so their shares, and those of the lowest frequencies, depend on the mesh.", "Tunnelling between branches is in the conductivity, and is left out of the shares of the heat and of the medians.", "This cell is nearly made up of copies of a smaller one, whose branches it folds together, so tunnelling's share isn't settled. In our test, on structures that a learned potential relaxed and with its forces, practically pure MgO, Si and AlN in cells of 16 to 64 atoms got 11 to 25% less conductivity than in their own cells, and up to 22% of it counted as tunnelling, against under 1%.", "An element's sites are numbered in the order in which the structure lists them.", "Wavevectors q are in the reciprocal axes of the conventional cell. After ≡ comes the shortest equivalent one.", "The remaining notes are on the crystal's structure and ground state.", "The gap in r²SCAN+rVV10 is typically 20 to 30% too narrow, by our tests."], "values": {"conductivity_W_per_m_K": 4.0, "conductivity_by_axis_W_per_m_K": {"a": 4.1, "b": 3.8, "c": 4.2}, "principal_conductivities_W_per_m_K": [3.8, 4.0, 4.2], "isotopically_pure_conductivity_W_per_m_K": 4.0, "conductivity_in_100_nm_grains_W_per_m_K": 2.2, "conductivity_by_axis_within_one_100_nm_grain_W_per_m_K": {"a": 2.3, "b": 2.1, "c": 2.4}, "frequency_below_which_heat_is_carried_in_100_nm_grains_cm-1": {"50%": 47, "90%": 100}, "percent_of_heat_by_the_lowest_three_branches_in_100_nm_grains": 66, "lattice_thermal_diffusivity_mm2_per_s": 3.3, "isochoric_heat_capacity_MJ_per_m3_K": 1.22, "heat_carriers": {"median_free_path_nm": 76, "median_speed_km_per_s": 1.9, "median_lifetime_ps": 37, "percent_of_heat_capacity_that_carries_half_the_heat": 0.92}, "frequency_below_which_heat_is_carried_cm-1": {"50%": 34, "90%": 75}, "percent_of_heat_by_frequency_cm-1": {"0 to 20": 27, "20 to 40": 32, "40 to 60": 24, "60 to 80": 8, "80 to 100": 3, "100 to 120": 3, "over 120": 2}, "percent_of_heat_by_branch": {"1": 39, "2": 19, "3": 23, "4": 2, "5": 2, "6": 2, "7 to 36": 13}, "modes_that_carry_the_most_heat": [{"branch": 3, "at": "q = (1/9, 0, 0)", "equivalent_wavevectors": 2, "frequency_cm-1": 19, "speed_km_per_s": 3.8, "lifetime_ps": 200, "percent_of_heat": 3.4}, {"branch": 3, "at": "q = (0, 0, 1/9)", "equivalent_wavevectors": 2, "frequency_cm-1": 19, "speed_km_per_s": 3.8, "lifetime_ps": 200, "percent_of_heat": 3.4}, {"branch": 1, "at": "q = (0, 1/5, 0)", "equivalent_wavevectors": 2, "frequency_cm-1": 9, "speed_km_per_s": 1.9, "lifetime_ps": 560, "percent_of_heat": 2.6}, {"branch": 1, "at": "q = (1/9, 1/5, 0)", "equivalent_wavevectors": 4, "frequency_cm-1": 14, "speed_km_per_s": 2.0, "lifetime_ps": 260, "percent_of_heat": 2.2}, {"branch": 1, "at": "q = (0, 1/5, 1/9)", "equivalent_wavevectors": 4, "frequency_cm-1": 14, "speed_km_per_s": 2.0, "lifetime_ps": 260, "percent_of_heat": 2.1}, {"branch": 2, "at": "q = (1/9, 0, −1/9)", "equivalent_wavevectors": 2, "frequency_cm-1": 11, "speed_km_per_s": 1.9, "lifetime_ps": 430, "percent_of_heat": 1.9}, {"branch": 1, "at": "q = (1/9, 0, −1/9)", "equivalent_wavevectors": 2, "frequency_cm-1": 11, "speed_km_per_s": 1.9, "lifetime_ps": 360, "percent_of_heat": 1.6}, {"branch": 3, "at": "q = (0, 1/5, 0)", "equivalent_wavevectors": 2, "frequency_cm-1": 20, "speed_km_per_s": 3.9, "lifetime_ps": 81, "percent_of_heat": 1.6}], "heat_capacity_weighted_anharmonic_linewidth_percent_of_frequency": 2.0, "cubic_forces_at_classical_thermal_displacements_percent_of_harmonic": 20, "four_phonon_percent_of_heat_carrying_phonons_scattering": 7, "tunnelling_percent_of_conductivity": null}, "structure": {"cell": {"a": 7.839, "b": 13.577, "c": 7.838, "beta": 109.48}, "sites": [["Ba", "4i", 0.2517, 0, 0.7485], ["Ba", "8j", 0.2488, 0.3323, 0.7495], ["Pd", "2a", 0, 0, 0], ["S", "2d", 0, 0.5, 0.5], ["S", "4g", 0, 0.3335, 0], ["S", "4h", 0, 0.167, 0.5]], "relaxed_in": "r²SCAN+rVV10", "starting_structure": "a calculated one from the Alexandria database"}, "ground_state": {"method": "r²SCAN+rVV10", "program": "dft", "energy_above_hull_meV_per_atom": 41, "magnetic_order": "none"}, "notes_on_the_results": {"notes": ["The direction of the lowest principal value lies along b.", "The conductivity would be 8% higher without four-phonon scattering, and 1% higher in the relaxation-time approximation.", "Our own correction for the longest sound waves, which phono3py's mesh samples poorly, gives 11% of the conductivity.", "The grains' walls are taken to scatter every phonon. The conductivity in grains includes 0.18 W/(m K) of tunnelling, which was calculated again with the walls' scattering added to the modes' widths. The values by axis within one grain include tunnelling.", "Tunnelling isn't calculated again for the mean values without four-phonon scattering and with one isotope of each element, but is held at 0.18 W/(m K).", "By the fitted force constants, the lowest optical mode at Γ is 65 cm⁻¹, with 53% of its kinetic energy on Pd and 45% on Ba (31% on Ba1 and 14% on Ba2); and the lowest mode of the waves that double the cell, at the zone-boundary point q = (1, 0, 0) ≡ (0, 1, 0), is 44 cm⁻¹, with 63% of its kinetic energy on Ba (45% on Ba1 and 17% on Ba2) and 30% on Pd. A mode can be low because its atoms are heavy, so these shares needn't show which atom is held most loosely.", "A separate calculation of its harmonic spectrum, by frozen waves, found no imaginary mode at its own wavevectors."]}, "run_times": {"this_property": ["Drawing of randomly displaced supercells: 1 s on 4 vCPUs (AMD EPYC).", "r²SCAN+rVV10 single point, 122 runs: from 7 s (36 atoms, 6 k-points) to 33 s (60 atoms, 12 k-points) on 16 vCPUs (AMD EPYC), summing to 34 min.", "r²SCAN DFPT permittivity and Born charges with their ground state (12 atoms, 36 k-points, further k-points of its own for the field's response): 46 s on 16 vCPUs (AMD EPYC).", "phono3py and FourPhonon, phonon Boltzmann transport with three-phonon scattering and randomly sampled four-phonon processes, after a fit of force constants to given forces (12 atoms, 810 three-phonon q-points): 6.5 min on 16 vCPUs (AMD EPYC).", "Together these used 11 vCPU-hours."]}}